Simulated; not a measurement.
{"formula": "Ba4Cu3Ge20", "space_group": "Pm-3n", "property": "surface energy and work function", "of": {"face": "(1 1 0)", "terminations": ["BaCu, with Ge at 0.48 Å beneath it as cut", "Ge, with 2 Ge at 0.53 Å beneath it as cut"]}, "method": {"name": "r²SCAN on a slab", "program": "dft", "known_error": "In our r²SCAN tests, work functions were 0.2 eV too low on average and up to 0.7 (37 faces of 16 crystals), and five elements' mean surface energies within 21% of measurement; compounds' are untested."}, "notes": ["The surface stress is rough: in our test on one face of a metal, it went from 0.8 to 1.9 N/m with the mesh and the thickness.", "The cut breaks 19.8 Ba–Ge (3.55 to 3.98 Å), 5.0 Ba–Cu (3.78 Å), 5.0 Cu–Ge (2.41 Å) and 2.5 Ge–Ge (2.47 Å) bonds per nm², besides 5.0 Ba–Ge (4.13 Å) contacts, for the two new faces together.", "The slab's two sides differ, so its energy and stress are their means, and any pair of numbers is in the order of the terminations.", "The slab is bare and stoichiometric. A learned potential (PET-OMat) chose its cut and starting positions, from which r²SCAN relaxed it, with its middle held. A reconstruction may have been missed, and no other thickness was tried."], "structure": {"cell": {"a": 10.687}, "sites": [["Ba", "2a", 0, 0, 0], ["Ba", "6c", 0.25, 0, 0.5], ["Cu", "6d", 0.25, 0.5, 0], ["Ge", "16i", 0.1832, 0.1832, 0.1832], ["Ge", "24k", 0, 0.1197, 0.3163]], "relaxed_in": "r²SCAN", "starting_structure": "a measured one from the Crystallography Open Database", "slab": {"atoms": 108, "thickness_A": 15.1, "surface_cell": {"a": 10.69, "b": 15.11, "gamma": 90.0}}}, "values": {"mean_surface_energy_J_per_m2": 0.8, "work_function_eV": [3.82, 4.48], "mean_tensile_surface_stress_averaged_over_directions_N_per_m": 0.1, "outer_atoms_move_out_from_slab_middle_A": [{"Ba": -0.52, "Cu": -0.58}, {"Ge": 0.22}]}, "ground_state": {"method": "r²SCAN", "program": "dft", "energy_above_hull_meV_per_atom": 0, "magnetic_order": "none"}, "notes_on_the_results": {"notes": ["Another cut of this face gives 0.79 J/m².", "The remaining notes are on the crystal's structure and ground state.", "The ground state's Fermi level lies about 0.1 eV below a gap of about 0.4 eV, with 2 holes between them for every 54 atoms."]}, "run_times": {"this_property": ["The learned potential PET-OMat, first guess at the structure, which DFT may not use (54 atoms): 12 s on 4 vCPUs (AMD EPYC).", "The learned potential PET-OMat, screening and relaxations of candidate slabs, 3 runs (at most 112 atoms): from 4.7 min (1 face) to 7.0 min (3 faces) on 16 vCPUs (AMD EPYC), summing to 17 min.", "r²SCAN relaxation in a fixed cell, 5 runs (cell with vacuum): from 2.1 min (54 atoms, 16 k-points, 7 steps) to 16 min (108 atoms, 12 k-points, 10 steps) on 16 vCPUs (Intel Xeon), summing to 40 min.", "r²SCAN single point, 9 runs: from 1.8 min (54 atoms, 252 k-points) to 8.6 min (108 atoms, 24 k-points, cell with vacuum) on 16 vCPUs (Intel Xeon), summing to 46 min.", "Together these used 27 vCPU-hours.", "These runs were for 5 cuts of its faces together."]}}